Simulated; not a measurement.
{"formula": "In(SeO4)F", "space_group": "C2/m", "property": "refractive index and optical absorption", "method": {"name": "r²SCAN by independent particles, moved to HSE06's gap, without excitons, local fields, phonons or spin–orbit coupling", "program": "dft", "known_error": "In our tests on 54 crystals with direct gaps over 1.2 eV, it missed the refractive index measured below the gap by 3% on average, while Abbe numbers were about a quarter too high, and absorption near the edge was often only half the measured."}, "notes": ["The remaining notes are on the crystal's structure and ground state.", "The gap in r²SCAN is typically 20 to 30% too narrow, by our tests."], "structure": {"cell": {"a": 8.414, "b": 6.833, "c": 8.265, "beta": 117.86}, "sites": [["In", "4i", 0.0435, 0, 0.2182], ["Se", "4i", 0.3393, 0, 0.6801], ["O", "4i", 0.1443, 0, 0.6779], ["O", "4i", 0.2962, 0, 0.463], ["O", "8j", 0.0366, 0.3115, 0.2135], ["F", "4i", 0.169, 0, 0.0505]], "relaxed_in": "r²SCAN", "starting_structure": "a calculated one from the Alexandria database"}, "values": {"refractive_index_at_long_wavelengths": 1.67, "electronic_permittivity": 2.79, "refractive_index_at_589_nm": 1.69, "refractive_index_at_589_nm_by_polarisation": {"at 15° from c": 1.67, "along b": 1.69, "at 43° from a": 1.71}, "birefringence_at_long_wavelengths": 0.035, "birefringence_at_589_nm": 0.037, "abbe_number": 45, "onset_of_direct_absorption_at_1_per_μm_eV": 5.47, "onset_above_band_gap_eV": 0.88, "onset_of_direct_absorption_at_10_per_μm_eV": 5.92, "direct_absorption_at_589_nm_per_μm": 0, "efficiency_of_an_ideal_solar_cell_0.5_μm_thick_by_direct_absorption_percent": 0.0}, "ground_state": {"method": "r²SCAN", "program": "dft", "energy_above_hull_meV_per_atom": 32, "magnetic_order": "none"}, "notes_on_the_results": {"notes": ["Every transition is moved up by 1.25 eV, which makes the least direct gap 4.60 eV, as in HSE06. That is also its band gap, to within 0.02 eV.", "The transition across r²SCAN's least direct gap, at Γ, is forbidden or nearly so: its Kane energy 2|p|²/m is under 0.01 eV. The first transition at that point whose mean Kane energy is 1 eV or more lies 1.01 eV higher.", "Direct absorption that is under 1 per μm, but can still matter in a thick piece, begins at the least direct gap of 4.60 eV.", "Some polarisation reaches 1 per μm at 5.37 eV, and at 5.61 eV all of them do, a spread of 0.24 eV. The first polarisation lies along b and the last at 6° from a, 90° apart.", "Up to 12 eV, the mean ε₂, smoothed, has peaks of 2.2 at 8.0 eV and 3.2 at 10.2 eV.", "The onsets share the error of HSE06's gap. In our tests on crystals other than halides to which it gave 4 to 6 eV, HSE06 missed 14 measured band gaps by 0.4 eV on average, nearly always too narrow, and 28 edges of absorption by as much, either way."]}, "run_times": {"this_property": ["HSE06 single point with band energies (14 atoms, 30 k-points, bands at 5 k-points): 28 s on 16 vCPUs (AMD EPYC).", "r²SCAN single point with independent-particle optics, 2 runs (14 atoms, 98 k-points): 25 s (1 k-point for the optics, 23 empty bands) and 5.3 min (45 empty bands) on 4 vCPUs (AMD EPYC).", "Together these used 31 vCPU-minutes."]}}